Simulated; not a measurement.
{"material": "amorphous SiO₂/largely crystalline HfO₂ with an oxide layer of 50% Ce and 50% Po", "family": "dipole layers between amorphous silica and largely crystalline hafnia", "design": {"dopant": "Ce", "codopant": "Po", "share": 50}, "added_cations_1e14_per_cm2": {"Ce": 3.63, "Po": 3.63}, "method": "Learned potentials made this structure. NEP89 quenched the two films, and PET-MAD relaxed them, and then, with every mass set to 25 u, melted the middle of the stack at 5000 K, held it at 3200 K for 4.5 ps, cooled it to 1400 K in 9 ps and then to 100 K, and relaxed it. r²SCAN at 500 eV (PAW, Γ point, dipole correction) then relaxed it for up to 12 steps, towards 0.12 eV/Å. Atoms tagged 0 stayed where the potentials put them, and those tagged 2 moved as one body. The undoped stacks' and crystalline oxides' values were calculated beforehand in the DFT code, with the same PAW files. A threshold shift is the vacuum step of a blank, which is the same stack with a layer of HfO₂, less this stack's.", "check_against_measurements": "This method missed its check: for six elements, differences between mean shifts were 0.32 V off, where 0.25 was allowed and predicting no change gives 0.44. That supports a large change's direction, and not its size. The other quantities are unchecked. No measured shift was compared for Ce. No measured shift was compared for Po.", "limits": "There is no silicon channel, gate metal or fixed charge, and the layer was put at the interface by hand. The potentials have no explicit long-range electrostatics. PET-MAD's energies favour large dipoles more than r²SCAN's do, so it probably exaggerates differences between layers. The slab's free faces can set its gap. The melt's height is fixed by an assumed volume for each oxide, which the added thickness mostly repeats.", "note": "This is one small glass. Its step scatters from glass to glass by 0.6 to 1.2 V, depending on the layer, so only the mean of many is a prediction. A state's shares are as the DFT code divides it among the atoms, and another division would give other shares.", "zero_of_the_shifts": "The blank only adds HfO₂ to HfO₂, which should shift nothing, yet its vacuum step lies 0.26 ± 0.05 V from that of the stack with no layer, for an unknown cause. So the zero of these shifts is unsure by about that much, and those from the blank were mostly more negative than the measured ones.", "threshold_shift_of_all_cells_V": {"mean": -0.741, "standard_error": 0.06, "cells": 122, "mean_from_the_stack_with_no_layer": -0.474}, "r2SCAN": {"vacuum_step_hafnia_less_silica_eV": 0.408, "slab_gap_eV": 0.642, "highest_filled_state_shares": {"O": 0.95, "Si": 0.0, "Hf": 0.05, "Ce": 0.0, "Po": 0.0}, "lowest_empty_state_shares": {"O": 0.03, "Si": 0.0, "Hf": 0.0, "Ce": 0.97, "Po": 0.0}, "threshold_shift_V": -1.927, "largest_force_left_eV_per_angstrom": 0.463, "dopants": {"Ce": {"effective_coordination_number": 5.16, "oxygen_bond_angstrom": 2.246, "share_of_its_oxygens_on_Si": 0.09, "share_of_its_oxygens_on_Hf": 0.82}, "Po": {"effective_coordination_number": 3.4, "oxygen_bond_angstrom": 2.035, "share_of_its_oxygens_on_Si": 0.54, "share_of_its_oxygens_on_Hf": 0.31}}, "Si_O_Si_bridges": 41, "oxygens_on_one_Si": 14, "O_O_bonds": 0}, "structure_from_the_learned_potentials": {"cell_angstrom": [10.5, 10.5, 30.0], "elements": "O Si O Si O O O Si O O Si Si O O Si Si O Si O Si O O O O O O Si O O Si Si O Si O O O O O O O O O Si O Si Si Si Si O O O O O O O O Si Si O O O O Si Si O O Si O O O O Si O O Hf O Hf O O O O O O O Hf Hf O Hf O O O O O O O O O O O Hf O Hf O O O Hf Hf O Hf O Hf O O O O Hf O O O O O Hf Hf Hf O Hf O Hf O O O O O Hf Hf O Hf Hf Hf O Hf O Hf O O Ce Po O O O Ce O O Po O Po O O O Ce O O Ce O Po O O O", "tags": "100110101110011100010110001110011100100000011001011110001000101100111110121121111111111222122111222222212111222122212121222111112221211222211122111111111111111111111111", "positions_angstrom": [[6.083, 1.012, 12.003], [8.084, 5.656, 6.786], [2.458, 1.23, 7.982], [1.726, 1.595, 14.705], [4.254, 6.234, 10.104], [4.621, 7.228, 5.691], [2.897, 3.021, 9.919], [8.967, 0.831, 7.37], [2.138, 9.094, 12.652], [5.968, 8.134, 10.644], [4.213, 2.537, 10.751], [7.81, 8.662, 6.987], [7.625, 8.585, 8.62], [8.332, 6.294, 10.784], [2.421, 7.506, 12.373], [6.678, 9.24, 9.741], [8.011, 5.58, 8.414], [2.859, 3.557, 5.953], [8.404, 7.239, 6.459], [7.451, 0.567, 14.753], [5.014, 1.647, 7.428], [1.982, 6.509, 13.547], [8.59, 1.928, 11.072], [6.356, 9.006, 6.355], [0.539, 3.223, 8.15], [4.599, 8.04, 8.154], [5.291, 4.584, 12.982], [9.568, 4.053, 9.995], [6.04, 1.279, 18.483], [5.016, 5.669, 6.105], [3.93, 6.607, 8.58], [7.706, 10.02, 10.777], [1.235, 7.382, 9.419], [5.606, 3.218, 16.531], [9.648, 1.973, 6.421], [4.716, 5.544, 7.683], [0.649, 1.638, 10.26], [10.43, 6.488, 9.138], [6.643, 5.344, 6.021], [5.637, 10.237, 8.944], [2.336, 6.854, 8.338], [2.965, 3.714, 7.564], [6.07, 1.26, 8.575], [5.907, 5.799, 12.092], [5.118, 6.93, 11.276], [10.417, 3.417, 6.632], [4.815, 8.59, 6.625], [0.802, 10.007, 12.796], [9.85, 0.458, 8.664], [0.023, 10.007, 11.351], [2.017, 10.493, 20.337], [3.597, 1.25, 11.607], [1.673, 7.119, 10.976], [3.967, 4.629, 5.358], [7.546, 1.38, 7.928], [0.984, 8.976, 9.23], [7.677, 0.826, 11.805], [3.644, 0.997, 6.84], [3.87, 9.921, 6.41], [9.304, 4.615, 6.401], [4.564, 3.613, 11.914], [1.226, 3.705, 5.649], [9.133, 5.56, 9.59], [10.008, 2.751, 10.899], [8.76, 9.914, 6.582], [3.258, 1.998, 5.593], [0.355, 10.493, 9.815], [8.239, 0.712, 13.329], [5.543, 2.243, 9.8], [0.078, 3.356, 12.265], [9.507, 6.123, 13.239], [2.073, 2.758, 8.516], [9.234, 9.997, 17.185], [3.315, 9.006, 22.82], [9.795, 1.672, 17.121], [8.652, 2.498, 21.0], [1.563, 7.892, 23.106], [1.424, 2.472, 20.936], [5.003, 7.454, 21.003], [10.473, 9.027, 19.522], [3.057, 8.085, 18.891], [0.725, 0.969, 18.383], [10.161, 3.482, 17.842], [3.621, 4.692, 20.012], [6.964, 2.464, 19.918], [3.239, 6.617, 20.363], [5.679, 10.066, 16.713], [10.314, 10.479, 24.209], [8.562, 4.077, 24.635], [5.061, 4.076, 24.642], [3.413, 5.055, 16.954], [8.565, 1.271, 24.584], [1.566, 9.331, 24.632], [3.708, 2.544, 18.189], [3.316, 1.115, 14.973], [1.723, 3.194, 14.677], [10.313, 9.007, 22.819], [8.562, 9.329, 24.635], [5.063, 6.519, 24.585], [3.315, 5.226, 24.211], [10.31, 1.229, 22.624], [3.315, 10.476, 24.211], [1.56, 6.521, 24.578], [6.283, 9.067, 19.254], [1.559, 1.272, 24.581], [3.075, 6.128, 15.413], [1.661, 9.532, 18.455], [7.749, 9.512, 15.157], [6.814, 10.477, 24.211], [3.316, 3.757, 22.82], [8.562, 2.641, 23.109], [5.201, 2.395, 20.927], [6.809, 3.758, 22.821], [3.315, 1.23, 22.629], [5.064, 9.328, 24.638], [0.219, 5.347, 17.783], [6.808, 6.48, 22.629], [9.264, 6.329, 18.729], [6.811, 9.008, 22.819], [5.064, 6.505, 18.597], [10.313, 6.479, 22.624], [8.562, 7.892, 23.108], [6.812, 5.226, 24.213], [4.714, 8.491, 17.768], [1.279, 5.95, 19.3], [10.005, 8.868, 15.794], [7.258, 7.975, 13.083], [4.665, 1.312, 16.864], [1.566, 4.079, 24.634], [3.315, 6.48, 22.627], [5.067, 1.27, 24.587], [6.588, 4.236, 19.145], [8.565, 6.518, 24.579], [4.616, 4.411, 18.358], [10.345, 7.221, 20.288], [10.314, 3.755, 22.819], [5.063, 7.89, 23.11], [1.565, 2.641, 23.107], [10.314, 5.227, 24.208], [5.867, 1.022, 14.635], [7.299, 10.17, 17.938], [8.488, 7.717, 20.981], [5.062, 2.64, 23.111], [6.812, 1.232, 22.627], [1.65, 7.646, 21.099], [6.802, 6.905, 19.936], [4.514, 0.302, 13.172], [4.038, 7.596, 12.28], [0.604, 0.992, 15.705], [8.492, 1.241, 18.813], [0.262, 4.634, 13.994], [1.021, 5.745, 15.95], [10.32, 9.232, 13.811], [6.944, 7.545, 15.259], [7.959, 1.449, 16.001], [7.171, 4.165, 15.566], [6.857, 7.959, 17.26], [6.579, 3.776, 13.647], [3.48, 10.378, 17.832], [3.282, 1.637, 20.206], [4.185, 7.681, 15.975], [1.335, 0.936, 13.255], [10.352, 1.015, 20.401], [9.137, 3.672, 15.257], [8.971, 7.691, 12.13], [8.917, 7.195, 15.662], [1.146, 8.566, 16.749], [4.404, 5.166, 14.19]]}, "structure_after_r2SCAN": {"cell_angstrom": [10.5, 10.5, 30.0], "elements": "O Si O Si O O O Si O O Si Si O O Si Si O Si O Si O O O O O O Si O O Si Si O Si O O O O O O O O O Si O Si Si Si Si O O O O O O O O Si Si O O O O Si Si O O Si O O O O Si O O Hf O Hf O O O O O O O Hf Hf O Hf O O O O O O O O O O O Hf O Hf O O O Hf Hf O Hf O Hf O O O O Hf O O O O O Hf Hf Hf O Hf O Hf O O O O O Hf Hf O Hf Hf Hf O Hf O Hf O O Ce Po O O O Ce O O Po O Po O O O Ce O O Ce O Po O O O", "tags": "100110101110011100010110001110011100100000011001011110001000101100111110121121111111111222122111222222212111222122212121222111112221211222211122111111111111111111111111", "positions_angstrom": [[6.168, 1.177, 12.167], [8.084, 5.656, 6.786], [2.458, 1.23, 7.982], [1.796, 1.321, 14.657], [4.263, 6.225, 10.094], [4.621, 7.228, 5.691], [2.894, 2.963, 9.92], [8.967, 0.831, 7.37], [2.276, 9.096, 12.565], [5.979, 8.112, 10.651], [4.198, 2.44, 10.755], [7.81, 8.662, 6.987], [7.625, 8.585, 8.62], [8.29, 6.289, 10.741], [2.482, 7.463, 12.411], [6.673, 9.237, 9.746], [8.011, 5.58, 8.414], [2.859, 3.557, 5.953], [8.404, 7.239, 6.459], [7.726, 0.333, 14.796], [5.014, 1.647, 7.428], [2.046, 6.541, 13.653], [8.641, 1.944, 11.134], [6.356, 9.006, 6.355], [0.539, 3.223, 8.15], [4.599, 8.04, 8.154], [5.275, 4.478, 12.935], [9.613, 4.059, 10.036], [6.487, 0.819, 18.52], [5.016, 5.669, 6.105], [3.93, 6.607, 8.58], [7.641, 10.071, 10.782], [1.243, 7.377, 9.441], [6.027, 2.823, 16.561], [9.648, 1.973, 6.421], [4.716, 5.544, 7.683], [0.659, 1.618, 10.262], [10.43, 6.488, 9.138], [6.643, 5.344, 6.021], [5.637, 10.237, 8.944], [2.336, 6.854, 8.338], [2.965, 3.714, 7.564], [6.07, 1.26, 8.575], [5.916, 5.682, 12.04], [5.162, 6.87, 11.272], [10.417, 3.417, 6.632], [4.815, 8.59, 6.625], [0.867, 9.909, 12.707], [9.85, 0.458, 8.664], [0.021, 9.951, 11.313], [2.412, 10.008, 20.348], [3.695, 1.08, 11.56], [1.698, 7.102, 11.004], [3.967, 4.629, 5.358], [7.546, 1.38, 7.928], [0.984, 8.976, 9.23], [7.72, 0.84, 11.847], [3.644, 0.997, 6.84], [3.87, 9.921, 6.41], [9.304, 4.615, 6.401], [4.482, 3.528, 11.914], [1.226, 3.705, 5.649], [9.136, 5.546, 9.594], [10.061, 2.751, 10.943], [8.76, 9.914, 6.582], [3.258, 1.998, 5.593], [0.36, 10.488, 9.803], [8.362, 0.538, 13.303], [5.55, 2.211, 9.814], [0.181, 3.325, 12.298], [9.65, 5.965, 13.047], [2.073, 2.758, 8.516], [9.622, 9.49, 17.214], [3.718, 8.523, 22.877], [10.132, 1.149, 17.228], [9.069, 2.034, 21.045], [1.965, 7.408, 23.163], [1.811, 1.984, 20.979], [5.381, 6.947, 21.038], [10.912, 8.452, 19.466], [3.484, 7.584, 18.938], [1.125, 0.462, 18.402], [10.488, 2.999, 17.767], [4.0, 4.246, 20.013], [7.366, 1.997, 20.009], [3.604, 6.145, 20.465], [6.169, 9.568, 16.815], [10.716, 9.995, 24.266], [8.964, 3.593, 24.692], [5.463, 3.592, 24.699], [3.834, 4.771, 16.922], [8.967, 0.787, 24.641], [1.968, 8.847, 24.689], [4.155, 2.111, 18.21], [3.45, 0.936, 14.716], [1.572, 2.888, 14.886], [10.715, 8.523, 22.876], [8.964, 8.845, 24.692], [5.465, 6.036, 24.642], [3.717, 4.743, 24.268], [10.712, 0.746, 22.681], [3.718, 9.992, 24.268], [1.962, 6.037, 24.634], [6.701, 8.555, 19.369], [1.961, 0.788, 24.638], [3.258, 5.986, 15.551], [2.109, 9.057, 18.487], [8.161, 9.292, 15.117], [7.216, 9.993, 24.268], [3.718, 3.273, 22.877], [8.964, 2.157, 23.166], [5.601, 1.915, 20.986], [7.212, 3.274, 22.878], [3.717, 0.746, 22.686], [5.466, 8.844, 24.695], [0.463, 4.876, 17.861], [7.21, 5.997, 22.686], [9.526, 5.773, 18.888], [7.213, 8.524, 22.876], [5.598, 6.033, 18.575], [10.715, 5.995, 22.681], [8.964, 7.408, 23.165], [7.214, 4.742, 24.27], [5.179, 7.99, 17.874], [1.611, 5.463, 19.31], [10.558, 8.655, 15.731], [7.376, 7.83, 13.053], [5.157, 0.835, 16.987], [1.968, 3.595, 24.691], [3.717, 5.996, 22.684], [5.469, 0.787, 24.644], [6.937, 3.752, 19.247], [8.967, 6.034, 24.636], [4.987, 4.004, 18.359], [10.73, 6.714, 20.366], [10.716, 3.271, 22.876], [5.465, 7.406, 23.167], [1.967, 2.157, 23.164], [10.716, 4.743, 24.265], [6.085, 0.591, 14.783], [7.736, 9.626, 18.088], [8.891, 7.276, 21.04], [5.464, 2.156, 23.168], [7.214, 0.748, 22.684], [2.03, 7.172, 21.146], [7.224, 6.318, 20.1], [4.66, 0.175, 13.133], [4.103, 7.51, 12.312], [0.886, 0.388, 15.673], [8.918, 0.726, 18.904], [0.318, 4.549, 14.095], [1.245, 5.416, 16.054], [10.494, 8.987, 13.688], [7.435, 7.421, 15.296], [8.41, 1.153, 15.987], [7.072, 4.148, 15.492], [7.404, 7.533, 17.304], [6.544, 3.649, 13.608], [3.923, 9.926, 17.861], [3.678, 1.215, 20.277], [4.607, 7.346, 16.053], [1.278, 0.87, 13.175], [10.781, 0.475, 20.492], [8.993, 3.774, 15.223], [9.06, 7.592, 12.085], [9.414, 6.993, 15.521], [1.693, 8.165, 16.645], [4.404, 5.041, 14.16]]}, "run_times": ["melt and quench of 2 cells with the learned potential PET-MAD, 64 runs (168 atoms): 2,161 to 6,933 s each on 4 vCPUs (AMD EPYC, Intel Xeon).", "r²SCAN relaxation, 127 runs (168 atoms): 713 to 6,654 s each on 16 vCPUs (AMD EPYC, Intel Xeon).", "HSE06 single point, 4 runs (168 atoms): 959 to 1,657 s each on 16 vCPUs (AMD EPYC, Intel Xeon).", "r²SCAN relaxation, with no result as it passed its time limit: 21,604 s on 16 vCPUs (Intel Xeon)."]}